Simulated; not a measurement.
{"formula": "KNaMoS4", "space_group": "P2_1/m", "property": "effective masses", "method": {"name": "r²SCAN+rVV10 without spin–orbit coupling or phonons, as the bare bands' conductivity masses, averaged over each edge's carriers at 300 K", "program": "The DFT code and BoltzTraP2 26.3.1", "known_error": "In our tests against HSE06 with spin–orbit coupling, r²SCAN's mean masses were 8% off for the electrons of 12 semiconductors and 13% off for the holes of nine, which were mostly too light."}, "notes": ["A carrier's mass is the harmonic mean over directions.", "The distance to the next band is the least at one k-point, among the states within 0.1 eV of the edge.", "Coordinates of k are in the reciprocal axes of the conventional cell.", "The remaining notes are on the crystal's structure and ground state.", "The gap in r²SCAN+rVV10 is typically 20 to 30% too narrow, by our tests."], "values": {"electron_mass_mₑ": 0.98, "electron_masses_by_direction_mₑ": {"along b": 0.56, "at 6° from [10−1]": 1.2, "at 9° from [101]": 2.2}, "electron_density_of_states_mass_mₑ": 1.1, "effective_density_of_conduction_states_at_300_K_per_cm3": 2.9e+19, "conduction_bottom_at": "Γ", "distance_to_the_next_conduction_band_eV": 0.41, "hole_mass_mₑ": 1.6, "hole_masses_by_direction_mₑ": {"along b": 0.63, "at 10° from the normal to the bc plane": 4.2, "at 10° from c": 11}, "hole_density_of_states_mass_mₑ": 4.0, "effective_density_of_valence_states_at_300_K_per_cm3": 2e+20, "valence_top_at": "near k = (0.37, 0, −0.3)", "distance_to_the_next_valence_band_eV": 0.0}, "structure": {"cell": {"a": 6.575, "b": 6.805, "c": 8.565, "beta": 108}, "sites": [["K", "2e", 0.2241, 0.25, 0.4297], ["Na", "2e", 0.2705, 0.25, 0.9516], ["Mo", "2e", 0.7088, 0.25, 0.8115], ["S", "2e", 0.8992, 0.25, 0.069], ["S", "2e", 0.9091, 0.25, 0.6481], ["S", "4f", 0.5044, 0.0054, 0.2383]], "relaxed_in": "r²SCAN+rVV10", "starting_structure": "a calculated one from the Alexandria database"}, "ground_state": {"method": "r²SCAN+rVV10", "program": "dft", "energy_above_hull_meV_per_atom": 30, "magnetic_order": "none"}, "run_times": {"this_property": ["r²SCAN+rVV10 single point with band energies, 5 runs (14 atoms, 24 k-points): from 12 s (bands at 252 k-points) to 25 s (bands at 320 k-points) on 16 vCPUs, summing to 83 s.", "r²SCAN+rVV10 single point with band energies (14 atoms, 24 k-points, bands at 1 k-point): 8 s on 4 vCPUs (Intel Xeon).", "BoltzTraP2, band interpolation and Boltzmann transport (14 atoms, 7 bands, 539 irreducible k-points): 5 s on 4 vCPUs (Intel Xeon).", "Together these used 23 vCPU-minutes."]}}